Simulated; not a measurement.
{"formula": "PbAlO(BO3)", "space_group": "Pnma", "property": "the elastic constants, and the bulk, shear and Young's moduli", "method": {"name": "small strains, starting from the crystal as relaxed in r²SCAN+D3", "program": "our DFT code", "run_in": "r²SCAN+D3", "as_run": ["Our DFT code strained the relaxed crystal, in r²SCAN+D3."], "by_quantity": ["bulk modulus: r²SCAN+D3, Hill's mean"], "in_general": "The cell is strained slightly along each independent direction, its atoms are relaxed, and the elastic constants are read from the stresses, in the ground state's own method and magnetic order. The moduli are Hill's means for a dense polycrystal at 0 K. They say how a perfect crystal gives at first, and nothing of when it yields or breaks. Our DFT code, VASP or ABINIT gives the forces and stresses, and our own scripts fit the constants to them. Outside our DFT code they also relax the atoms, and they correct VASP's stress for its cutoff."}, "notes": ["Our DFT code strained the relaxed crystal, in r²SCAN+D3."], "caution": "Some of these results are doubtful; see the notes after them.", "values": {"bulk_modulus_in_GPa": 92, "shear_modulus_in_GPa": 55, "Young's_modulus_in_GPa": 139}, "structure": {"cell": {"a": 6.935, "b": 5.729, "c": 8.048}, "sites": [["Pb", "4c", 0.0616, 0.25, 0.3625], ["Al", "4a", 0, 0, 0], ["B", "4c", 0.2715, 0.25, 0.7577], ["O", "4c", 0.166, 0.25, 0.9023], ["O", "4c", 0.3992, 0.25, 0.3896], ["O", "8d", 0.173, 0.543, 0.1847]], "relaxed_in": "r²SCAN+D3", "starting_structure": "a measured one from the Crystallography Open Database"}, "notes_on_the_results": {"notes": ["Elastic constants in GPa (atoms relaxed under strains of about 1%, x along a and y in the plane of a and b): C₁₁ = 93.7, C₁₂ = 39.9, C₁₃ = 91.3, C₂₂ = 250, C₂₃ = 75.9, C₃₃ = 161, C₄₄ = 97.1, C₅₅ = 81.9, C₆₆ = 63.3.", "A polycrystal, by Hill's mean: bulk modulus 92.2 GPa, shear modulus 55.4 GPa, Young's modulus 139 GPa, Poisson's ratio 0.25. The crystal is so anisotropic that the mean is only a rough guide, since Reuss's and Voigt's bounds put the shear modulus between 42.6 and 68.3 GPa."]}, "run_times": {"this_calculation": ["Our DFT code, r²SCAN+D3 relaxation in a fixed cell for the elastic constants, 7 runs (28 atoms, 72 k-points): from 8 s (3 steps) to 31 s (5 steps) on 16 vCPUs, summing to 2.5 min."]}}